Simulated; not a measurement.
{"series": "The 1/2⟨110⟩ edge dislocation, in its lowest form found, in fcc crystals", "what_changes": "the host", "about": "These values are gathered from the members' own records, and the series may have further members that aren't given here. A pair of members is compared in the methods that have both. The methods disagree on it if two put it in opposite orders, each by more than any stated margin, and it's otherwise too close to tell if one is within that margin. Signs are counted likewise. A percentage is null where the mean size is within the margin. Agreement between methods doesn't show that they're right.", "quantities": [{"quantity": "the excess energy in that array, in eV for each Å of line", "methods_and_checks": ["Plane-wave PAW DFT, on periodic arrays of dislocations 1 to 4 nm apart. PBEsol relaxed the structures, or RPBE those of Fe, Co and Ni, and the other methods are single points. Three cores were compared with electron micrographs, within a check that failed on semiconductors. r²SCAN makes Al's Lomer core compact, as seen. In PBEsol, Ti's prismatic edge is 7% too narrow, and the partials of Al's 60° dislocation are 24% too far apart (18–36% by other fits, with 30% allowed). Energies, bond lengths and all other cores, including every bcc one, are unchecked."], "members": [{"member": "Ni", "RPBE": 0.801, "r²SCAN": 0.963}, {"member": "Cu", "PBEsol": 0.593, "r²SCAN": 0.577, "RPBE": 0.482}, {"member": "Rh", "PBEsol": 1.583, "r²SCAN": 1.508, "RPBE": 1.342}, {"member": "Ir", "PBEsol": 2.204, "r²SCAN": 2.18, "RPBE": 1.962}, {"member": "Pd", "PBEsol": 0.73, "RPBE": 0.569}, {"member": "Pt", "PBEsol": 0.842, "r²SCAN": 0.717, "RPBE": 0.676}, {"member": "Al", "note": "Its shear moduli moved by 10 to 20% between the two finest k-meshes tried, and K and the core's energy rest on them.", "PBEsol": 0.419, "r²SCAN": 0.514, "RPBE": 0.384}, {"member": "Ag", "PBEsol": 0.459, "r²SCAN": 0.4, "RPBE": 0.324}, {"member": "Au", "note": "Its shear moduli moved by 10 to 20% between the two finest k-meshes tried, and K and the core's energy rest on them.", "PBEsol": 0.382, "r²SCAN": 0.305, "RPBE": 0.265}], "agreement": {"margin": 0.005, "r²SCAN against RPBE": {"on_each_member's_sign": {"agree": 8, "disagree": 0}, "on_each_pair's_order": {"agree": 28, "disagree": 0}, "mean_difference": 0.116, "mean_absolute_difference_as_percent_of_the_mean_size": 14.9, "mean_absolute_difference_in_changes_between_members_as_percent_of_their_mean_size": 11.8}, "PBEsol against RPBE": {"on_each_member's_sign": {"agree": 8, "disagree": 0}, "on_each_pair's_order": {"agree": 27, "disagree": 1}, "mean_difference": 0.151, "mean_absolute_difference_as_percent_of_the_mean_size": 20.1, "mean_absolute_difference_in_changes_between_members_as_percent_of_their_mean_size": 12.7}}}]}